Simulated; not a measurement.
{"material": "A free film of monoclinic (P2₁/c) ZrO2 with (-111) faces, 6 layers of cations thick, at its crystal's own lattice, bare, doped with 1 × (2 Gd for Zr and 1 O vacancy) in the cell", "series": ["A free film of a compound in the phase monoclinic (P2₁/c) with (-111) faces, 6 layers of cations thick, at its crystal's own lattice, bare, doped with 1 × (2 Gd for the host's cation and 1 O vacancy) in the cell. What changes is the compound.", "A free film of monoclinic (P2₁/c) ZrO2 with (-111) faces, 6 layers of cations thick, at its crystal's own lattice, bare, doped with 1 × (a dopant's neutral group) in the cell. What changes is the dopant.", "A free film of monoclinic (P2₁/c) ZrO2 with (-111) faces, 6 layers of cations thick, at its crystal's own lattice, with both faces ended alike, doped with 1 × (2 Gd for Zr and 1 O vacancy) in the cell. What changes is the ending.", "A free film of ZrO2, 6 layers of cations thick, with 4 in each, at its crystal's own lattice, doped with 1 × (2 Gd for Zr and 1 O vacancy) in the cell. What changes is the phase and its face."], "method": "Plane-wave PAW DFT in VASP 6.6.1, with static nuclei and a 600 eV cutoff, on a neutral periodic film of Zr22Gd2O47 with 14 Å of vacuum and a dipole correction. It was cut from the crystal's r²SCAN+rVV10 structure (indexed on a cell of 5.130, 5.234 and 5.291 Å at 90.0°, 99.1° and 90.0°), with a face of 6.760 × 7.328 Å at 63.6°. The 4f shell of Gd is held in the core. Energies are on a 1×2 k-mesh that is shifted off Γ. Levels are on a 2×2 one with Γ, which can miss a band's edge, and so are HSE06's energies, as differences from r²SCAN+rVV10's. One-shot HSE06 is HSE06's energy and levels on r²SCAN+rVV10's orbitals, without self-consistency. There is no vibrational energy, substrate or electrode. The cell has 24 cation sites, 4 in each layer, so the dopants aren't dilute. At each depth the learned potential PET-MAD, with an electrostatic term of ours, searched their sites and surroundings, from the undoped film's r²SCAN+rVV10 structure. The dopants stay in the named layers of cations, or for an anion beside them, and anything that only balances their charge may lie about a layer further. The middle is only 2 layers under a face's, so it isn't the bulk. It is both central layers, which dopants may share, so the sign of the vacuum's step there can depend on which the search took. r²SCAN+rVV10 relaxed the lowest few, with every atom free and steps from PET-MAD, and the other functionals' values are single points on the lowest that keeps the phase, or failing that the lowest. For the solution energy the undoped film takes up 2 cations of bixbyite Gd2O3 and gives off 2 cations of monoclinic ZrO2. By our own mark, a doped film keeps its phase if the bonds of the half of its cations that lie furthest from the dopants are, as vectors, within 0.16 Å of the undoped film's on average.", "known_errors": ["r²SCAN+rVV10's segregation energies, against 4 estimated from annealed surfaces (Y in ZrO2 and Al2O3, Ca in MgO and Mg in Al2O3): 143% off on average (our mark is 50%), and 3 are too large in size; 4 of 4 have the right sign. This missed our marks. Their trends across dopants, and the solution energies, are unchecked.", "The crystals' ionisation energies in HSE06, one-shot or self-consistent, against 9 from photoemission on oxides and GaN: 7% off on average (our mark is 10%), and 3 are too large in size; the changes between them are 71% off (mark 50%), and 24 of 27 go the right way. This missed our marks.", "A search with twice the effort, from another seed, found a lower form, by over 0.05 eV a cell, in 3 of 35 of the dopants' depths that keep their phase. The largest gain was 1.05 eV a cell, or 70% of their mean solution energy.", "In PBEsol, Quantum ESPRESSO's energies for each area differ from VASP's by 1.1% on average, in 82 of our bare films.", "On average over the 319 of our bare ZrO2 films that had both, one-shot HSE06 differs from self-consistent HSE06 by 0.2% in the energy for each area, +0.05 eV (+0.6%) in the ionisation energy and +0.12 eV (+2.4%) in the gap.", "A dopant's own empty level may be further off. One-shot gaps are wider than self-consistent ones by 10% in TiO2, 32% in CeO2, and within 5% of them in our other compounds that had both.", "A doped film often has several nearly tied forms, and which is lowest can change the vacuum's step by 1 eV, or as much as its whole size."], "doubts": ["Some of these results are doubtful; see the notes after them."], "thickness_at_the_crystal's_density_nm": 1.9, "segregation_energy_eV_per_Gd": {"about": "The film's energy with the dopants there, over that with them in its middle.", "in the top layer": {"r²SCAN+rVV10": -1.038, "r²SCAN": -1.028, "PBEsol": -0.992, "LDA": -1.023, "one-shot HSE06": -1.045, "methods_agree_on_the_sign": "yes"}, "in the second layer": {"r²SCAN+rVV10": -0.545, "r²SCAN": -0.502, "PBEsol": -0.518, "LDA": -0.619, "one-shot HSE06": -0.512, "methods_agree_on_the_sign": "yes"}}, "about_the_edges": "Against the vacuum beside each face. The film's own edges are its last filled and first empty levels, wherever in the film they lie.", "the_undoped_film's_own_edges_eV": {"r²SCAN+rVV10": {"top": {"ionisation_energy": 6.85, "electron_affinity": 2.96}, "bottom": {"ionisation_energy": 6.85, "electron_affinity": 2.95}, "gap": 3.89}, "one-shot HSE06": {"top": {"ionisation_energy": 7.6, "electron_affinity": 2.52}, "bottom": {"ionisation_energy": 7.59, "electron_affinity": 2.52}, "gap": 5.08}}, "about_the_sites": "Coordinations are Hoppe's effective ones, with their weighted bond lengths, and charges are Bader's. A vacancy's place is the undoped film's O site that is left over when the others are paired with the doped film's anions. Those often move so that two or more sites share the vacancy, and another of them, a few Å away, could then as well have been given.", "with_the_dopants": {"in the top layer": {"search": "PET-MAD relaxed 802 starts, of which 0 left the phase, and r²SCAN+rVV10 relaxed 2. Of PET-MAD's starts, 6 came from the forms that like dopants or hosts take. The others ended +0.29 eV from this one.", "r²SCAN+rVV10_change_in_the_bonds_far_from_them_A": 0.0, "that_change_in_each_layer_from_the_top_A": [0.46, 0.08, 0.02, 0.01, 0.0, 0.0], "solution_energy_eV_per_Gd": {"r²SCAN+rVV10": -0.365, "r²SCAN": -0.333, "PBEsol": -0.353, "LDA": -0.43, "one-shot HSE06": -0.367, "methods_agree_on_the_sign": "yes"}, "change_from_the_undoped_film_in_the_top's_vacuum_over_the_bottom's_eV": {"r²SCAN+rVV10": -1.08, "r²SCAN": -1.09, "PBEsol": -1.05, "LDA": -1.04}, "the_film's_own_edges_eV": {"r²SCAN+rVV10": {"top": {"ionisation_energy": 5.77, "electron_affinity": 1.88}, "bottom": {"ionisation_energy": 6.85, "electron_affinity": 2.96}, "gap": 3.89}, "one-shot HSE06": {"top": {"ionisation_energy": 6.52, "electron_affinity": 1.44}, "bottom": {"ionisation_energy": 7.6, "electron_affinity": 2.52}, "gap": 5.08}}, "r²SCAN+rVV10_sites": [{"what": "Gd", "depth_under_the_top_layer_A": -0.26, "coordination": 5.9, "bond_A": 2.309, "bader_charge_e": 2.12}, {"what": "Gd", "depth_under_the_top_layer_A": -0.4, "distances_to_those_before_A": [3.54], "coordination": 5.0, "bond_A": 2.241, "bader_charge_e": 2.1}, {"what": "O vacancy", "depth_under_the_top_layer_A": -1.2, "distances_to_those_before_A": [3.78, 2.13]}]}, "in the second layer": {"search": "PET-MAD relaxed 808 starts, of which 5 left the phase, and r²SCAN+rVV10 relaxed 5. Of PET-MAD's starts, 12 came from the forms that like dopants or hosts take. The others ended +0.12, +0.47, +0.49 and +0.66 eV from this one.", "r²SCAN+rVV10_change_in_the_bonds_far_from_them_A": 0.09, "that_change_in_each_layer_from_the_top_A": [0.81, 0.5, 0.25, 0.13, 0.07, 0.05], "solution_energy_eV_per_Gd": {"r²SCAN+rVV10": 0.127, "r²SCAN": 0.194, "PBEsol": 0.122, "LDA": -0.025, "one-shot HSE06": 0.166, "methods_agree_on_the_sign": "too close to tell"}, "change_from_the_undoped_film_in_the_top's_vacuum_over_the_bottom's_eV": {"r²SCAN+rVV10": -0.33, "r²SCAN": -0.33, "PBEsol": -0.32, "LDA": -0.32}, "the_film's_own_edges_eV": {"r²SCAN+rVV10": {"top": {"ionisation_energy": 6.51, "electron_affinity": 2.48}, "bottom": {"ionisation_energy": 6.84, "electron_affinity": 2.81}, "gap": 4.03}, "one-shot HSE06": {"top": {"ionisation_energy": 7.26, "electron_affinity": 2.03}, "bottom": {"ionisation_energy": 7.59, "electron_affinity": 2.36}, "gap": 5.23}}, "r²SCAN+rVV10_sites": [{"what": "Gd", "depth_under_the_top_layer_A": 2.92, "coordination": 7.3, "bond_A": 2.326, "bader_charge_e": 2.12}, {"what": "Gd", "depth_under_the_top_layer_A": 2.99, "distances_to_those_before_A": [3.67], "coordination": 7.1, "bond_A": 2.313, "bader_charge_e": 2.12}, {"what": "O vacancy", "depth_under_the_top_layer_A": -0.47, "distances_to_those_before_A": [5.01, 4.6]}]}, "in the middle": {"search": "PET-MAD relaxed 972 starts, of which 13 left the phase, and r²SCAN+rVV10 relaxed 3. Of PET-MAD's starts, 9 came from the forms that like dopants or hosts take. The others ended +0.05 and +0.28 eV from this one.", "r²SCAN+rVV10_change_in_the_bonds_far_from_them_A": 0.07, "that_change_in_each_layer_from_the_top_A": [0.01, 0.02, 0.07, 0.49, 0.26, 0.18], "solution_energy_eV_per_Gd": {"r²SCAN+rVV10": 0.673, "r²SCAN": 0.696, "PBEsol": 0.639, "LDA": 0.594, "one-shot HSE06": 0.678, "methods_agree_on_the_sign": "yes"}, "change_from_the_undoped_film_in_the_top's_vacuum_over_the_bottom's_eV": {"r²SCAN+rVV10": 0.45, "r²SCAN": 0.45, "PBEsol": 0.41, "LDA": 0.41}, "the_film's_own_edges_eV": {"r²SCAN+rVV10": {"top": {"ionisation_energy": 6.86, "electron_affinity": 3.31}, "bottom": {"ionisation_energy": 6.4, "electron_affinity": 2.85}, "gap": 3.55}, "one-shot HSE06": {"top": {"ionisation_energy": 7.61, "electron_affinity": 2.91}, "bottom": {"ionisation_energy": 7.15, "electron_affinity": 2.45}, "gap": 4.7}}, "r²SCAN+rVV10_sites": [{"what": "Gd", "depth_under_the_top_layer_A": 9.46, "coordination": 6.2, "bond_A": 2.277, "bader_charge_e": 2.11}, {"what": "Gd", "depth_under_the_top_layer_A": 9.3, "distances_to_those_before_A": [3.61], "coordination": 6.9, "bond_A": 2.32, "bader_charge_e": 2.12}, {"what": "O vacancy", "depth_under_the_top_layer_A": 9.74, "distances_to_those_before_A": [1.93, 3.67]}]}}, "r²SCAN+rVV10_structure_with_the_dopants_in_the_top_layer": {"cell_A": [[6.76, 0.0, 0.0], [3.255, 6.566, 0.0], [0.0, 0.0, 32.0]], "fractional_positions": {"O": "0.3447 0.4927 0.7817; 0.8289 0.9706 0.7800; 0.1024 0.1639 0.7719; 0.8142 0.5590 0.7635; 0.4840 0.1674 0.7289; 0.0468 0.6965 0.7204; 0.4382 0.7980 0.7162; 0.7914 0.2374 0.6932; 0.1430 0.3557 0.6808; 0.7111 0.8777 0.6713; 0.3901 0.5232 0.6578; 0.1167 0.8996 0.6479; 0.7953 0.5476 0.6315; 0.3533 0.0719 0.6266; 0.7162 0.1890 0.6141; 0.0956 0.5986 0.5915; 0.4519 0.7223 0.5810; 0.0116 0.2447 0.5747; 0.6949 0.8923 0.5606; 0.4180 0.2678 0.5473; 0.1002 0.9153 0.5328; 0.6599 0.4381 0.5265; 0.0159 0.5621 0.5145; 0.4004 0.9656 0.4940; 0.7572 0.0891 0.4817; 0.3172 0.6120 0.4754; 0.9990 0.2599 0.4612; 0.7219 0.6344 0.4478; 0.4051 0.2826 0.4339; 0.9642 0.8051 0.4276; 0.3212 0.9301 0.4158; 0.7022 0.3349 0.3943; 0.0643 0.4545 0.3828; 0.6204 0.9812 0.3766; 0.3065 0.6257 0.3630; 0.0271 0.0037 0.3492; 0.7138 0.6511 0.3349; 0.2686 0.1748 0.3280; 0.6271 0.2869 0.3158; 0.0182 0.6983 0.2963; 0.3690 0.8292 0.2853; 0.9238 0.3532 0.2791; 0.6007 0.9976 0.2548; 0.3323 0.3597 0.2461; 0.0334 0.0271 0.2349; 0.5672 0.5387 0.2319; 0.9452 0.6710 0.2183", "Gd": "0.1922 0.8298 0.7656; 0.7112 0.2994 0.7609", "Zr": "0.1626 0.3843 0.7481; 0.7131 0.8407 0.7371; 0.5110 0.2155 0.6639; 0.0370 0.6593 0.6534; 0.4688 0.7641 0.6513; 0.9897 0.2111 0.6429; 0.8123 0.5815 0.5642; 0.3382 0.0296 0.5567; 0.7742 0.1301 0.5512; 0.2998 0.5789 0.5425; 0.1190 0.9492 0.4652; 0.6437 0.3958 0.4572; 0.0778 0.4984 0.4522; 0.6021 0.9452 0.4441; 0.4225 0.3164 0.3669; 0.9477 0.7654 0.3585; 0.3876 0.8606 0.3524; 0.9057 0.3167 0.3451; 0.2466 0.1326 0.2630; 0.7365 0.6828 0.2628; 0.6875 0.2405 0.2542; 0.2007 0.6840 0.2459"}}, "notes_on_the_results": {"doubts": ["With the dopants in the second layer, the O vacancy has ended at or partly at the top face, so the values there include its own segregation."]}, "run_times": ["a crystal's r²SCAN+rVV10 relaxation in VASP, with steps from PET-MAD (12 atoms): 274 s on 16 vCPUs (AMD EPYC).", "a search of the faces with the learned potential PET-MAD, 2 runs (72 atoms): 107 to 313 s each on 16 vCPUs (Intel Xeon).", "a film's r²SCAN+rVV10 relaxation in VASP, with steps from PET-MAD, 12 runs (71 to 72 atoms): 524 to 2,182 s each on 16 vCPUs (AMD EPYC, Intel Xeon).", "a search of the dopants' sites with the learned potential PET-MAD, 12 runs (71 atoms): 223 to 587 s each on 32 vCPUs (AMD EPYC, Intel Xeon).", "a search of the dopants' sites with the learned potential PET-MAD, 6 runs (71 atoms): 42 to 121 s each on 8 vCPUs (AMD EPYC).", "a film's single points in VASP, in r²SCAN+rVV10, r²SCAN, PBEsol and the LDA, with Bader's charges by critic2, 4 runs (71 to 72 atoms): 1,258 to 2,022 s each on 16 vCPUs (AMD EPYC, Intel Xeon).", "a film's one-shot HSE06 single point in VASP, after one in r²SCAN+rVV10, 4 runs (71 to 72 atoms): 1,086 to 1,239 s each on 32 vCPUs (AMD EPYC, Intel Xeon).", "a crystal's single points in VASP, in r²SCAN+rVV10, r²SCAN, PBEsol and the LDA, with Bader's charges by critic2 (12 atoms): 253 s on 8 vCPUs (AMD EPYC).", "a crystal's one-shot HSE06 single point in VASP, after one in r²SCAN+rVV10, 2 runs (12 atoms): 197 to 276 s each on 8 vCPUs (AMD EPYC).", "a crystal's r²SCAN+rVV10 relaxation in VASP, with steps from PET-MAD (40 atoms): 1,020 s on 32 vCPUs (Intel Xeon).", "a crystal's single points in VASP, in r²SCAN+rVV10, r²SCAN, PBEsol and the LDA, with Bader's charges by critic2 (40 atoms): 700 s on 32 vCPUs (AMD EPYC).", "a crystal's one-shot HSE06 single point in VASP, after one in r²SCAN+rVV10 (40 atoms): 790 s on 16 vCPUs (AMD EPYC).", "a crystal's single points in VASP, in r²SCAN+rVV10, r²SCAN, PBEsol and the LDA, with Bader's charges by critic2 (12 atoms): 179 s on 16 vCPUs (AMD EPYC)."]}